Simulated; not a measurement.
{"formula": "La2AuGaSe5", "space_group": "Cmc2_1", "property": "Bader charges", "method": {"name": "r²SCAN+rVV10, with Bader's analysis of the density", "program": "our DFT code", "known_error": "In our tests on over 100 crystals, our DFT code's and VASP's mean charges of an element differed by 0.01 e in the median, and by about 0.3 e at most, in perchlorates, where our DFT code's match a calculation with all the electrons."}, "notes": ["Sites are numbered by element in the order of the structure's list, and are given only where an element's atoms differ by 0.05 e or more.", "A Bader charge is not an oxidation state: in a salt it's usually smaller, and in an alloy it also counts how the atoms share the space.", "Our own script averages the atoms' charges, and gives any maximum of the density on a bond between two like atoms of a non-metal or metalloid to those atoms.", "The values leave out spin–orbit coupling."], "caution": "The crystal's structure or ground state is in some doubt; see the notes after the results.", "structure": {"cell": {"a": 4.177, "b": 18.434, "c": 11.741}, "sites": [["La", "4a", 0, 0.1144, 0], ["La", "4a", 0, 0.1169, 0.3846], ["Au", "4a", 0, 0.2523, 0.5912], ["Ga", "4a", 0, 0.4105, 0.216], ["Se", "4a", 0, 0.0392, 0.6308], ["Se", "4a", 0, 0.3093, 0.3458], ["Se", "4a", 0, 0.3167, 0.0368], ["Se", "4a", 0, 0.3703, 0.692], ["Se", "4a", 0, 0.4928, 0.3981]], "relaxed_in": "r²SCAN+rVV10", "starting_structure": "a calculated one from the Alexandria database"}, "values": {"mean_charges_e": {"La": 1.84, "Au": -0.11, "Ga": 1.08, "Se": -0.93}, "charges_of_unlike_sites_e": {"Se1": -0.89, "Se2": -0.95, "Se3": -0.74, "Se4": -0.95, "Se5": -1.12}, "mean_basin_volumes_Å3": {"La": 21.6, "Au": 23.8, "Ga": 13.6, "Se": 29.1}}, "ground_state": {"method": "r²SCAN+rVV10", "program": "our DFT code", "energy_above_hull_meV_per_atom": 92, "magnetic_order": "none"}, "notes_on_the_results": {"notes": ["The remaining notes are on the crystal's structure and ground state.", "At its size, the gap in r²SCAN+rVV10 is typically 20 to 40% too narrow, by our tests, and can be under half the real one."]}, "run_times": {"this_property": ["Our DFT code, r²SCAN+rVV10 single point with Bader charges (18 atoms, 80 k-points): 30 s on 16 vCPUs (AMD EPYC)."]}}